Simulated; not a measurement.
{"formula": "Gd2(CN2)NCl", "space_group": "Cmmm", "property": "altermagnetism and spin splitting", "method": {"name": "r²SCAN", "program": "dft", "known_error": "Its classing of a given order agreed with a second analysis for all 137 antiferromagnets in our tests, so it is as sure as the calculated order and structure."}, "notes": ["These values belong to the calculated collinear order, which may well not be the real one, and another order would have others.", "The remaining notes are on the crystal's structure and ground state.", "The gap in r²SCAN is typically 20 to 30% too narrow, by our tests.", "r²SCAN can choose the wrong magnetic order, or give one to a crystal that really has none."], "caution": "The crystal's structure or ground state is in some doubt; see the notes after the results.", "structure": {"cell": {"a": 9.221, "b": 13.072, "c": 3.744}, "sites": [["Gd", "4g", 0.2136, 0, 0], ["Gd", "4j", 0, 0.366, 0.5], ["C", "4e", 0.25, 0.25, 0], ["N", "4h", 0.3442, 0, 0.5], ["N", "8p", 0.17, 0.3246, 0], ["Cl", "4j", 0, 0.1229, 0.5]], "relaxed_in": "r²SCAN", "starting_structure": "a calculated one, made by putting other elements into a structure from the Materials Project or the Crystallography Open Database and relaxing it with the learned potential PET-OMat"}, "values": {"is_altermagnet": false, "largest_spin_moment_within_a_sphere_μB": 6.84}, "ground_state": {"method": "r²SCAN", "program": "dft", "energy_above_hull_meV_per_atom": 0, "magnetic_order": "antiferromagnetic", "kind_of_order_is_decided_in_this_method": false}, "notes_on_the_results": {"notes": ["In the calculated order, spins are opposed in all of the Gd2–Gd2 pairs at 3.50 Å and in half of the Gd1–Gd2 pairs at 3.68 Å. An element's sites are numbered as they come in the structure. The real crystal's pattern can be another.", "It isn't an altermagnet, since a translation takes one spin's atoms to the other's, which makes the two spins' bands the same at every k-point. None of the orders that were searched is one.", "The remaining notes are on the crystal's structure and ground state.", "The magnetic order is undecided, since the lowest states are too close to rank with confidence."]}}